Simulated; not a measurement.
{"formula": "Sr2NdTaO6", "space_group": "P2_1/c", "property": "point defect", "of": {"defect": "W on Ta's site"}, "method": {"name": "HSE06 supercell at one k-point, with the atoms held where r²SCAN left them after a search in PBEsol, and corrected for its size", "program": "VASP 6.6.1, with our DFT code for the band gap and the permittivities, and pydefect 0.10.1 for the correction"}, "notes": ["Charges from +1 to −3 were calculated, in a supercell of 80 atoms whose images lie 11.7 Å apart. There, at one mean-value k-point, away from Γ, VASP relaxed 21 defect structures with PBEsol, and then, with r²SCAN, the best at each charge that the defect held. A relaxation stops, often at its first step in the second functional, once it is predicted to gain under 4 meV more in the first or 8 meV in the second, and that gain is counted. One that runs out of steps may have up to 50 meV left. The size correction (after Kumagai and Oba) uses a static permittivity of 27 to 36 by axis.", "Where W has a partly filled d or f shell, its levels are less sure, since its structures and spins come from semilocal functionals, and a hybrid too can misplace such a shell.", "Each charge's spin was chosen at a k-point that splits degenerate levels, and in PBEsol unless another came close there, so a higher one may be the true one. Only the nearest neighbours are listed, so longer bonds may be left out.", "In such a compound of Ta, HSE06's gap may be too wide as well as too narrow, and the levels' depths err with it.", "The remaining notes are on the crystal's structure and ground state.", "Nd is calculated as trivalent, with its 4f electrons held in the core, so their moment and levels are left out. Its PAW file is pslibrary's, regenerated with an added f projector that was set by agreement with VASP.", "The gap in r²SCAN is usually too narrow, but the 4f levels that are left out, above all Pr's and Tb's, can really lie inside a wide gap, and make the real one narrower still.", "The ground state's values with spin–orbit coupling are our DFT code's without it, plus the changes that VASP finds in r²SCAN, since our DFT code can't add it with our PAW files that hold 4f electrons in the core."], "structure": {"cell": {"a": 5.871, "b": 6.015, "c": 10.203, "beta": 124.82}, "sites": [["Sr", "4e", 0.2604, 0.0443, 0.7487], ["Nd", "2a", 0, 0, 0], ["Ta", "2d", 0.5, 0, 0.5], ["O", "4e", 0.1772, 0.0352, 0.2722], ["O", "4e", 0.2735, 0.6863, 0.0469], ["O", "4e", 0.3732, 0.2729, 0.555]], "relaxed_in": "r²SCAN", "starting_structure": "a measured one from the Crystallography Open Database"}, "values": {"host_band_gap_eV": 5.27, "stable_charges": [1, 0, -1, -2], "transition_levels": [{"charges": "+1/0", "above_valence_band_eV": 3.87, "below_conduction_band_eV": 1.41}, {"charges": "0/-1", "above_valence_band_eV": 4.35, "below_conduction_band_eV": 0.93}, {"charges": "-1/-2", "above_valence_band_eV": 4.96, "below_conduction_band_eV": 0.31}]}, "ground_state": {"method": "r²SCAN", "program": "our DFT code", "energy_above_hull_meV_per_atom": 0, "magnetic_order_without_4f_moments": "none"}, "notes_on_the_results": {"notes": ["VASP then ran HSE06 on five of the defect's structures and on the perfect cell, with the atoms held. Those are the states that were stable in r²SCAN or might become so, with any other spin that lay lowest in PBEsol but that neither of the two could hold, and the hybrid hasn't tested any other charge. The valence-band top is the perfect cell's highest level, moved by r²SCAN's step from its k-point to the true top, and the gap of 5.3 eV is HSE06's by our DFT code. These values leave out spin–orbit coupling, which narrows the ground state's gap by 0.06 eV. The 4f electrons of Nd are held in the core, so any band edge, level or trapping that they would bring is left out.", "As the Fermi level rises through the gap, the defect's charge goes from +1 to 0, then −1, then −2. (+1/0) lies 3.87 eV above the valence-band top and 1.41 eV below the conduction-band bottom. (0/−1) lies 4.35 eV above the valence-band top and 0.93 eV below the conduction-band bottom. (−1/−2) lies 4.96 eV above the valence-band top and 0.31 eV below the conduction-band bottom.", "Counting from the valence-band top, the study from r²SCAN's energies, in the same gap, has (+1/0) at 4.03 eV; (0/−1) at 4.49 eV; (−1/−2) at 4.99 eV.", "At a charge of +1, it has 6 O at 1.94 Å, where Ta had 6 O at 2.00 Å. At a charge of 0, with one unpaired electron and 88% of the atoms' spin on one W, it has 6 O at 1.96 to 2.00 Å, where Ta had 6 O at 2.00 Å. At a charge of −1, with two unpaired electrons and 89% of the atoms' spin on one W, it has 6 O at 2.03 to 2.06 Å, where Ta had 6 O at 2.00 Å. At a charge of −2, with three unpaired electrons and 87% of the atoms' spin on one W, it has 6 O at 2.08 Å, where Ta had 6 O at 2.00 Å.", "In HSE06 some of the charge is in a band at a charge of −3, so that state is left out."], "on_the_method": {"known_error": "Twenty donors' levels were 0.13 eV from measured ones on average, but the eight deeper than 0.1 eV were 0.3 off and the worst 1.2."}}, "run_times": {"this_property": ["Our DFT code, r²SCAN single point (20 atoms, 36 k-points): 9 s on 4 vCPUs (Intel Xeon 6975P-C).", "Our DFT code, HSE06 single point with band energies (20 atoms, 24 k-points, bands at 4 k-points): 97 s on 16 vCPUs (AMD EPYC).", "Our DFT code, r²SCAN single point with band energies (20 atoms, 64 k-points, bands at 4 k-points): 29 s on 4 vCPUs (AMD EPYC).", "Our DFT code, r²SCAN DFPT Γ-point phonons, permittivity and Born charges with their ground state (20 atoms, 36 k-points, 144-point k-mesh for the field's response in a reduced basis): 9.6 min on 16 vCPUs (AMD EPYC).", "pydefect, finite-size charge corrections, 28 runs: 1 to 3 s each on 4 vCPUs (AMD EPYC), summing to 56 s.", "Its runs, timed or not, include those on the perfect crystal, and the semilocal search for the defect's structures."]}}